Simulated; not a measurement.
{"formula": "BaMnGaF7", "space_group": "C2/c", "property": "relaxed structure and formation energy", "method": {"name": "r²SCAN+U (U = 1.7 eV on Mn)", "program": "dft", "known_error": "On oxides and halides with a U in our tests, it missed measured formation enthalpies by 0.03 eV per atom and volumes by 1% on average. Its competing phases and elements may have used any of our builds. Put on one zero, their energies agreed within 0.13 meV per atom in nine of ten, but about one magnetic run in fifty ended in another state."}, "notes": ["A learned potential took the relaxation's first steps, and DFT finished it. No distortion of lower symmetry was looked for, except any that an order of spins or orbitals brings, so the crystal may be unstable against one.", "The hull is built from a list of measured and predicted phases of these elements, in the same method. Most of those were relaxed by a learned potential and then loosely by DFT, which in a few left the potential's cell as it was.", "The energies of the metals with a U, and of O₂, F₂ and Cl₂, each have a shift that is fitted to measured formation enthalpies.", "In our tests on fluorides of Cr and Co, the method favoured the metal's higher valence by about 0.2 eV per metal atom, which bears on the energy above the hull.", "A label such as Mn1 counts that element's sites, in the structure's order.", "The formation energy is relative to bcc Ba, Mn's fitted energy, α-Ga and F₂'s fitted energy.", "Our list of phases has no other structure of this formula, so none was compared.", "In our tests on five chlorides and bromides, the gap in r²SCAN with a U was up to 1.5 eV too narrow. We have tested no fluoride, whose gap may be several eV too narrow.", "r²SCAN+U can choose the wrong magnetic order, or give one to a crystal that really has none."], "structure": {"cell": {"a": 13.787, "b": 5.285, "c": 14.646, "beta": 91.2}, "sites": [["Ba", "8f", 0.1901, 0.4554, 0.1212], ["Mn", "4a", 0, 0, 0], ["Mn", "4e", 0, 0.9547, 0.25], ["Ga", "8f", 0.1192, 0.4955, 0.8744], ["F", "8f", 0.0059, 0.3892, 0.6586], ["F", "8f", 0.0572, 0.0847, 0.1286], ["F", "8f", 0.0815, 0.3312, 0.4807], ["F", "8f", 0.1201, 0.2209, 0.2976], ["F", "8f", 0.1291, 0.1989, 0.9527], ["F", "8f", 0.1643, 0.2855, 0.7777], ["F", "8f", 0.2483, 0.443, 0.4114]], "relaxed_in": "r²SCAN+U (U = 1.7 eV on Mn)", "before_relaxation": {"source": "a measured one from the Crystallography Open Database", "space_group": "C2/c", "cell": {"a": 13.808, "b": 5.308, "c": 14.688, "beta": 91.13}, "sites": [["Ba", "8f", 0.1895, 0.457, 0.1212], ["Mn", "4a", 0, 0, 0], ["Mn", "4e", 0, 0.9538, 0.25], ["Ga", "8f", 0.1195, 0.4968, 0.8748], ["F", "8f", 0.0052, 0.3908, 0.6582], ["F", "8f", 0.0566, 0.0825, 0.1286], ["F", "8f", 0.082, 0.3297, 0.4792], ["F", "8f", 0.1203, 0.223, 0.2982], ["F", "8f", 0.1288, 0.2015, 0.9531], ["F", "8f", 0.164, 0.2856, 0.779], ["F", "8f", 0.2474, 0.4443, 0.4103]]}}, "values": {"formation_energy_eV_per_atom": -3.37, "energy_above_hull_meV_per_atom": 0, "band_gap_eV": 4.12, "gap_is_direct": false, "least_direct_gap_eV": 4.19, "density_g_per_cm3": 4.92, "volume_Å3_per_atom": 13.34, "magnetic_order": "ferrimagnetic", "kind_of_order_is_decided_in_this_method": true, "net_moment_μB_per_formula_unit": 0.0, "dimensions_of_bonding": 3, "is_polar": false, "nearest_neighbours_Å": {"Ga–F": 1.87, "Mn–F": 2.08, "Ba–F": 2.69}, "neighbours": {"Ba": "12 F at 2.69 to 3.24 Å [distorted BaF₁₂ anticuboctahedron; 1 more F at 3.80 Å]", "Mn1": "6 F (2 at 2.08, 2 at 2.10 and 2 at 2.19 Å) [MnF₆ octahedron, angles 84 to 96°]", "Mn2": "8 F (6 at 2.08 to 2.27 and 2 at 2.62 Å)", "Ga": "6 F at 1.87 to 1.95 Å [GaF₆ octahedron, angles 85 to 96°]", "F1 and F3": "1 Ga at 1.87 to 1.89 Å, 1 Mn at 2.10 to 2.26 Å (Ga–F–Mn 111 to 132°) and 1 Ba at 2.74 to 2.76 Å", "F2": "2 Mn at 2.08 Å (124° apart) and 1 Ba at 2.69 Å", "F4 and F5": "1 Ga at 1.87 to 1.95 Å, 1 Mn at 2.19 to 2.27 Å (Ga–F–Mn 122 to 132°) and 2 Ba at 2.86 to 3.18 Å", "F6": "1 Ga at 1.91 Å, 1 Mn at 2.62 Å and 2 Ba at 2.70 and 2.78 Å", "F7": "1 Ga at 1.88 Å and 3 Ba (1 at 2.76, 1 at 2.88 and 1 at 3.24 Å)"}, "shortest_distances_of_other_pairs_Å": {"Mn–Ga": 3.4, "Ba–Ga": 3.55, "Mn–Mn": 3.67, "Ba–Mn": 3.95}, "lowest_mixture_of_other_formulas": [{"formula": "BaGaF5", "space_group": "P2_12_12_1", "share_of_atoms": 0.7, "formation_energy_eV_per_atom": -3.543, "structure_is_from": "the Materials Project"}, {"formula": "MnF2", "space_group": "P4_2/mnm", "share_of_atoms": 0.3, "formation_energy_eV_per_atom": -2.953, "structure_is_from": "the Materials Project"}], "energy_above_that_mixture_meV_per_atom": -4}, "measured": ["Measured at 293 K: a = 13.808 Å, b = 5.308 Å, c = 14.688 Å and β = 91.13° (Revue de Chimie Minerale 21, 358, 1984; COD 1518055). The relaxed volume is 0.9% smaller. In the measured cell, the relaxed fractional coordinates put every atom within 0.03 Å of its measured place.", "Measured: volume 13.45 Å³/atom (293 K, diffraction)."], "notes_on_the_results": {"notes": ["Through its 12 F, Ba shares faces with 1 Ba and 2 Ga, edges with 3 Ba, 4 Mn and 2 Ga, and corners with 2 Ba, 2 Mn and 1 Ga. Through its 6 F, Mn1 shares edges with 2 Ba, and corners with 4 Ba, 2 Mn (Mn–F–Mn 124°) and 4 Ga. Through its 8 F, Mn2 shares edges with 6 Ba and 2 Ga, and corners with 2 Mn and 2 Ga. Through its 6 F, Ga shares faces with 2 Ba, edges with 2 Ba and 1 Mn, and corners with 1 Ba and 3 Mn.", "The relaxed crystal is itself among the listed phases, one from the Materials Project, and the Materials Project or the COD lists a sample in its space group.", "Its opposed Mn moments are equal, as in an antiferromagnet, and it counts as ferrimagnetic only because no symmetry relates their sites.", "Occupations of the d shells' natural orbitals, out of 1 for each spin, with U = 1.7 eV on Mn: Mn1, majority 1.00 × 3, 0.99 × 2 and minority 0.08, 0.06, 0.02 × 3; Mn2, majority 1.00 × 4, 0.99 and minority 0.06, 0.05, 0.03, 0.02 × 2.", "The band gap runs from the top of the valence bands at the zone-boundary point k = (0.5, 0.5, 0) in the spin of the positive moments to the bottom of the conduction bands at Γ in the other. The least direct gap within one spin lies at Γ. Here k is in the reciprocal axes of the conventional cell."]}, "run_times": {"relaxation_and_ground_state": ["The learned potential PET-OMat, first guess at the structure, which DFT may not use (40 atoms): 14 s on 4 vCPUs (AMD EPYC).", "r²SCAN+U single point, 15 runs (spin-polarised): from 15 s (40 atoms, 24 k-points, light settings) to 1.8 min (80 atoms, 48 k-points) on 16 vCPUs (AMD EPYC), summing to 8.7 min.", "r²SCAN+U relaxation (40 atoms, 24 k-points, spin-polarised, 6 steps): 30 s on 16 vCPUs (AMD EPYC).", "r²SCAN+U single point with band energies, 2 runs (40 atoms, 96 k-points, spin-polarised): 51 s (bands at 27 k-points) and 65 s (bands at 53 k-points) on 16 vCPUs (AMD EPYC).", "Together these used 3.0 vCPU-hours."]}}